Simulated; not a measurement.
{"formula": "Ce3CuSiS7", "space_group": "P6_3", "property": "lattice thermal conductivity", "of": {"temperature_K": 300}, "method": {"name": "the phonons' Boltzmann equation with three-phonon, four-phonon and isotope scattering but none by spins, and wave-like tunnelling between branches, on forces from r²SCAN", "program": "The DFT code, phono3py 4.13 and FourPhonon 1.3, with our own scripts for the force constants", "known_error": "In our test of r²SCAN near 300 K on 44 crystals that are bonded in three dimensions, it lay typically 13% above single crystals' measured values and 50% above polycrystals', and one in ten was off by a factor of 2. None of those was a metal or a magnet, or held hydrogen."}, "notes": ["The crystal is taken as perfectly ordered, and any mixing of its elements on one kind of site, as in a solid solution, would usually lower the conductivity, and greatly if their masses differ widely.", "The conductivity is a mean over directions, for the perfect lattice as it is at 0 K, whether or not that survives to this temperature.", "The force constants were fitted to the forces in 58 randomly displaced supercells, with Born charges found by perturbation theory with PBEsol+U, on the crystal as relaxed in that, with a U of 4 eV on Ce.", "The forces are those of the ferromagnetic state that was calculated, at 0 K. Heat that the spins carry is left out, and so is their scattering of phonons. That scattering would lower the lattice's part, above all where the spins are disordered. In our test at 300 K, MnF₂, MnO and MnTe, and NiO and Fe₂O₃ with a U, came out at 0.7 to 1.4 times their measured conductivities, but Cr₂O₃ at 3.4 times.", "The strongest bonds set the cubic forces' share, which says little of a loosely held atom.", "The carriers' medians are weighted by the heat that each mode carries, and that of the free path needn't be the product of the other two. These medians follow whichever modes still carry the heat, so more scattering can raise them.", "Branches are counted from the lowest at each wavevector.", "The phonons' mesh has 275 wavevectors, and a listed mode's share of the heat is that of all its equivalent wavevectors together. The modes nearest Γ also stand for the longer waves that the mesh misses, so their shares, and those of the lowest frequencies, depend on the mesh.", "Tunnelling between branches is in the conductivity, and is left out of the shares of the heat and of the medians.", "An element's sites are numbered in the order in which the structure lists them.", "The heat capacity and the diffusivity too are the vibrations' alone.", "Wavevectors q are in the reciprocal axes of the conventional cell.", "The remaining notes are on the crystal's structure and ground state.", "r²SCAN leaves the 4f electron of trivalent Ce at the Fermi level, which can make an insulator a metal. A partly filled 4f shell has several states in r²SCAN, and a calculation can end in one that is up to 0.1 eV per atom above the lowest.", "r²SCAN can choose the wrong magnetic order, or give one to a crystal that really has none."], "caution": "Some of these results are doubtful; see the notes after them.", "values": {"conductivity_W_per_m_K": 2.3, "conductivity_by_axis_W_per_m_K": {"a": 2.1, "b": 2.1, "c": 2.9}, "isotopically_pure_conductivity_W_per_m_K": 2.4, "conductivity_in_100_nm_grains_W_per_m_K": 1.5, "conductivity_by_axis_within_one_100_nm_grain_W_per_m_K": {"a": 1.3, "b": 1.3, "c": 1.9}, "frequency_below_which_heat_is_carried_in_100_nm_grains_cm-1": {"50%": 44, "90%": 117}, "percent_of_heat_by_the_lowest_three_branches_in_100_nm_grains": 70, "lattice_thermal_diffusivity_mm2_per_s": 1.4, "isochoric_heat_capacity_MJ_per_m3_K": 1.69, "heat_carriers": {"median_free_path_nm": 66, "median_speed_km_per_s": 2.5, "median_lifetime_ps": 17, "percent_of_heat_capacity_that_carries_half_the_heat": 0.36}, "frequency_below_which_heat_is_carried_cm-1": {"50%": 37, "90%": 95}, "percent_of_heat_by_frequency_cm-1": {"0 to 20": 5, "20 to 40": 49, "40 to 60": 26, "60 to 80": 8, "80 to 100": 2, "100 to 120": 3, "120 to 140": 1, "over 140": 5}, "percent_of_heat_by_branch": {"1": 26, "2": 30, "3": 25, "4": 3, "5": 2, "6": 1, "7 to 72": 13}, "modes_that_carry_the_most_heat": [{"branch": 3, "at": "q = (1/5, 0, 1/11)", "equivalent_wavevectors": 12, "frequency_cm-1": 44, "speed_km_per_s": 4.3, "lifetime_ps": 17, "percent_of_heat": 8.1}, {"branch": 3, "at": "q = (1/5, 0, 0)", "equivalent_wavevectors": 6, "frequency_cm-1": 37, "speed_km_per_s": 4.5, "lifetime_ps": 23, "percent_of_heat": 7.2}, {"branch": 2, "at": "q = (1/5, 0, 1/11)", "equivalent_wavevectors": 12, "frequency_cm-1": 26, "speed_km_per_s": 2.6, "lifetime_ps": 37, "percent_of_heat": 6.4}, {"branch": 2, "at": "q = (1/5, 0, 0)", "equivalent_wavevectors": 6, "frequency_cm-1": 22, "speed_km_per_s": 2.7, "lifetime_ps": 54, "percent_of_heat": 6.1}, {"branch": 1, "at": "q = (1/5, 0, 0)", "equivalent_wavevectors": 6, "frequency_cm-1": 20, "speed_km_per_s": 2.7, "lifetime_ps": 50, "percent_of_heat": 5.6}, {"branch": 1, "at": "q = (1/5, 0, 1/11)", "equivalent_wavevectors": 12, "frequency_cm-1": 24, "speed_km_per_s": 2.5, "lifetime_ps": 35, "percent_of_heat": 5.6}, {"branch": 3, "at": "q = (0, 0, 1/11)", "equivalent_wavevectors": 2, "frequency_cm-1": 25, "speed_km_per_s": 4.6, "lifetime_ps": 67, "percent_of_heat": 5.0}, {"branch": 2, "at": "q = (0, 0, 1/11)", "equivalent_wavevectors": 2, "frequency_cm-1": 14, "speed_km_per_s": 2.7, "lifetime_ps": 100, "percent_of_heat": 2.6}], "heat_capacity_weighted_anharmonic_linewidth_percent_of_frequency": 1.8, "cubic_forces_at_classical_thermal_displacements_percent_of_harmonic": 17, "four_phonon_percent_of_heat_carrying_phonons_scattering": 4, "tunnelling_percent_of_conductivity": 7}, "structure": {"cell": {"a": 10.251, "c": 5.823}, "sites": [["Ce", "6c", 0.1257, 0.3571, 0], ["Cu", "2a", 0, 0, 0.4729], ["Si", "2b", "1/3", "2/3", 0.5864], ["S", "2b", "1/3", "2/3", 0.2248], ["S", "6c", 0.0865, 0.2483, 0.4834], ["S", "6c", 0.1137, 0.5879, 0.7256]], "relaxed_in": "r²SCAN", "starting_structure": "a calculated one from the Materials Project"}, "ground_state": {"method": "r²SCAN", "program": "dft", "energy_above_hull_meV_per_atom": 0, "magnetic_order": "ferromagnetic", "kind_of_order_is_decided_in_this_method": false}, "notes_on_the_results": {"notes": ["The conductivity would be 5% higher without four-phonon scattering, and unchanged in the relaxation-time approximation.", "Our own correction for the longest sound waves, which phono3py's mesh samples poorly, gives 17% of the conductivity.", "The grains' walls are taken to scatter every phonon. The conductivity in grains includes 0.17 W/(m K) of tunnelling, which was calculated again with the walls' scattering added to the modes' widths. The values by axis within one grain include tunnelling.", "Tunnelling isn't calculated again for the mean values without four-phonon scattering and with one isotope of each element, but is held at 0.17 W/(m K).", "By the fitted force constants, the lowest optical mode at Γ is 53 cm⁻¹, moving the atoms mostly perpendicular to c, with 81% of its kinetic energy on Ce and 14% on S (10% on S2); and the lowest mode of the waves that double the cell, at M, is 43 cm⁻¹, moving the atoms mostly perpendicular to c, with 66% of its kinetic energy on Ce, 22% on S (13% on S2) and 10% on Cu. A mode can be low because its atoms are heavy, so these shares needn't show which atom is held most loosely.", "The fitted force constants give no imaginary phonon.", "Its stability wasn't tested further by a spectrum from frozen waves.", "The remaining notes are on the crystal's structure and ground state.", "The magnetic order is undecided, since the runs disagree on how the lowest states rank.", "The magnetic order is in doubt, since the runs that ranked the orders may have filled the orbitals differently.", "Beside the open 4f shell of trivalent Ce, the gap in r²SCAN usually opens at the 4f levels, and one of this size was typically a third of HSE06's in our tests."]}, "run_times": {"this_property": ["Drawing of randomly displaced supercells: 2 s on 4 vCPUs (AMD EPYC).", "r²SCAN single point, 62 runs (spin-polarised): from 3.0 min (72 atoms, 3 k-points) to 37 min (120 atoms, 12 k-points) on 16 vCPUs, summing to 9.8 h.", "PBEsol+U single point, 4 runs (24 atoms, spin-polarised): from 59 s (16 k-points, light settings) to 7.4 min (36 k-points) on 4 vCPUs (AMD EPYC), summing to 12 min.", "PBEsol+U single point (24 atoms, 112 k-points, spin-polarised): 2.4 min on 16 vCPUs (AMD EPYC).", "PBEsol+U search for the lowest filling of the orbitals, 2 runs (24 atoms, 12 k-points, spin-polarised, light settings): 76 s to 2.1 min each on 4 vCPUs (AMD EPYC).", "PBEsol+U relaxation (24 atoms, 36 k-points, spin-polarised, 7 steps): 3.8 min on 16 vCPUs (AMD EPYC).", "PBEsol+U single point with band energies, 3 runs (24 atoms, 112 k-points, spin-polarised): from 90 s (bands at 14 k-points) to 1.9 min (bands at 37 k-points) on 16 vCPUs (AMD EPYC), summing to 5.0 min.", "PBEsol+U DFPT permittivity and Born charges with their ground state (24 atoms, 45 k-points, 288-point k-mesh for the field's response in a reduced basis, spin-polarised): 8.9 min on 32 vCPUs (AMD EPYC).", "phono3py and FourPhonon, phonon Boltzmann transport with three-phonon scattering and randomly sampled four-phonon processes, after a fit of force constants to given forces (24 atoms, 275 three-phonon q-points): 3.9 min on 16 vCPUs (Intel Xeon).", "Together these used 167 vCPU-hours."]}}